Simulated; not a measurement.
{"material": "4 layers of WSi₂N₄, stacked as AbBcBbA BcCaCcB CaAbAaC AbBcBbA", "series": ["4 layers of WSi₂N₄: the stacking changes", "WSi₂N₄ in rhombohedral (ABC) stacking: the number of layers changes"], "method": "Plane-wave PAW DFT in VASP, with static nuclei and a dipole correction, for a free-standing stack. It's relaxed in r²SCAN+rVV10 at 550 eV and 15×15 k-points, and again in each of rev-vdW-DF2, optB86b-vdW and LDA, on that method's own lattice. The lattice is the lone layer's. HSE06-D3(BJ) gives single points on the r²SCAN+rVV10 structures, at 450 eV and 6×6 k-points. Levels are generalised Kohn–Sham ones, on the mesh and the lines of symmetry, or for HSE06 on its mesh and at the main method's edges and valleys. Spin–orbit coupling is left out unless it's named, and starts with spin were tried in r²SCAN+rVV10. Each layer's type of structure is assumed, and it may never have been made in that form. The stacking is chosen, and keeps its threefold symmetry. It needn't be the lowest. The FFT grids are set by hand, so that compared runs share them, and VASP warns wherever one is under its accurate size.", "definitions": "A stacking's letters are its planes' sites from the bottom, with capitals for the anions and a space between layers. Two layers are parallel if the sites run the same way from the first plane of each to its second. The binding energy is against the layers alone on the same lattice, per area of one interface, and a spacing is between the facing planes of atoms. The potential's step is the electrostatic potential in the vacuum above less that below, and so is positive where the dipole points up. An electron's vacuum level is that much higher below than above. The polarisation is the dipole per area, which is ε₀ times the step. The moved electrons are those that cross the middle of a gap as the layers are put together.", "known_errors": ["Against measurements, r²SCAN+rVV10's mean absolute error, as a share of their mean, is 16% for the steps of BN's and four dichalcogenides' parallel stacks of 2 to 6 layers (chiefly Wang et al., arXiv:2108.07659, and Cao et al., arXiv:2407.20303; 14 values, mostly too low; 18% in changes between like cases, with 13 of 16 the right way; mark met); 0.3% for hexagonal layers' lattice constants, against their bulk crystals' (11 values, mostly too high; 2.2% in changes between like cases, with 53 of 53 the right way; mark met); 1.6% for the distances between layers' middles, against their bulk crystals' (13 values, mostly too high; 3.4% in changes between like cases, with 67 of 67 the right way; mark met). The marks are our own, and were set beforehand.", "r²SCAN+rVV10's steps are 10% off measured ones in bilayers and 20% in thicker stacks, for BN and dichalcogenides. It puts MoS₂'s above those of WS₂, MoSe₂ and WSe₂, where the one study of all four puts it lowest.", "The LDA has no long-range dispersion. Its binding energies in an early sample of bilayers differ from r²SCAN+rVV10's by 34% (144 cases, mostly below, and 50% at worst).", "Band edges and gaps weren't checked against measurements. These methods' gaps, HSE06's included, are usually under a free layer's quasiparticle gap."], "layers": [{"layer": "WSi₂N₄", "structure": "of MoSi₂N₄'s type", "r²SCAN+rVV10": {"own_lattice_constant_A": 2.895, "strain_percent": 0.0, "size_of_its_own_step_V": 0.0}}], "each_layer_against_the_one_below": ["parallel", "parallel", "parallel"], "lattice_constant_A": {"r²SCAN+rVV10": 2.895, "rev-vdW-DF2": 2.909, "optB86b-vdW": 2.908, "LDA": 2.885}, "binding_energy_meV_per_A2": {"r²SCAN+rVV10": 27.65, "LDA": 9.83}, "spacings_from_the_bottom_A": {"r²SCAN+rVV10": [2.996, 2.992, 2.996], "rev-vdW-DF2": [2.996, 2.996, 2.996], "optB86b-vdW": [2.988, 2.989, 2.988], "LDA": [2.999, 2.998, 2.999]}, "potential's_step_mV": {"r²SCAN+rVV10": 401.1, "rev-vdW-DF2": 419.7, "optB86b-vdW": 424.8, "LDA": 421.2, "HSE06-D3(BJ)": 388.0}, "methods_agree_on_its_sign": "yes", "polarisation_pC_per_m": {"r²SCAN+rVV10": 3.551, "rev-vdW-DF2": 3.716, "optB86b-vdW": 3.761, "LDA": 3.729, "HSE06-D3(BJ)": 3.435}, "rise_of_the_mean_potential_at_the_atoms_from_each_layer_to_the_next_mV": {"r²SCAN+rVV10": [135.3, 134.4, 127.9], "rev-vdW-DF2": [140.7, 139.9, 135.7], "rev-vdW-DF2 with spin–orbit coupling": [140.7, 139.9, 135.7], "optB86b-vdW": [142.2, 141.4, 137.7], "LDA": [140.7, 140.7, 136.0], "HSE06": [131.1, 130.0, 123.6]}, "electrons_moved_up_across_each_gap_1e12_per_cm2": {"r²SCAN+rVV10": [-2.68, -2.71, -2.68]}, "gap_eV": {"r²SCAN+rVV10": 1.847, "rev-vdW-DF2": 1.649, "rev-vdW-DF2 with spin–orbit coupling": 1.621, "optB86b-vdW": 1.648, "LDA": 1.634, "HSE06": 2.337}, "valence_and_conduction_edges_against_the_vacuum_above_eV": {"r²SCAN+rVV10": [-4.807, -2.96], "rev-vdW-DF2": [-4.925, -3.276], "rev-vdW-DF2 with spin–orbit coupling": [-4.94, -3.319], "optB86b-vdW": [-4.88, -3.233], "LDA": [-4.912, -3.278], "HSE06": [-5.161, -2.824]}, "their_places": {"r²SCAN+rVV10": ["Γ, with 90%, 10%, 0% and 0% on the layers from the bottom", "K, with 0%, 0%, 0% and 100% on the layers from the bottom"], "rev-vdW-DF2 with spin–orbit coupling": ["Γ, with 90%, 10%, 0% and 0% on the layers from the bottom", "K, with 0%, 0%, 0% and 100% on the layers from the bottom"], "HSE06": ["Γ, with 90%, 9%, 0% and 0% on the layers from the bottom", "K, with 0%, 0%, 0% and 100% on the layers from the bottom"]}, "r²SCAN+rVV10_structure": {"cell_A": [[2.5073, -1.4476, 0.0], [2.5073, 1.4476, 0.0], [0.0, 0.0, 52.0]], "fractional_positions": {"N": "0.0000 0.0000 0.1460; 0.3333 0.3333 0.1888; 0.3333 0.3333 0.2371; 0.0000 0.0000 0.2798; 0.3333 0.3333 0.3374; 0.6667 0.6667 0.3802; 0.6667 0.6667 0.4285; 0.3333 0.3333 0.4712; 0.6667 0.6667 0.5288; 0.0000 0.0000 0.5715; 0.0000 0.0000 0.6198; 0.6667 0.6667 0.6625; 0.0000 0.0000 0.7201; 0.3333 0.3333 0.7629; 0.3333 0.3333 0.8112; 0.0000 0.0000 0.8540", "Si": "0.3333 0.3333 0.1555; 0.3333 0.3333 0.2704; 0.6667 0.6667 0.3469; 0.6667 0.6667 0.4618; 0.0000 0.0000 0.5382; 0.0000 0.0000 0.6531; 0.3333 0.3333 0.7296; 0.3333 0.3333 0.8445", "W": "0.6667 0.6667 0.2130; 0.0000 0.0000 0.4043; 0.3333 0.3333 0.5957; 0.6667 0.6667 0.7870"}}, "run_times": ["r²SCAN+rVV10 relaxation in VASP, 3 runs (7 atoms): 164 to 227 s each on 16 vCPUs (AMD EPYC).", "r²SCAN+rVV10 relaxation in VASP, 2 runs (28 atoms): 474 to 2,343 s each on 32 vCPUs (AMD EPYC).", "r²SCAN+rVV10 single point and bands in VASP (28 atoms): 822 s on 32 vCPUs (AMD EPYC).", "rev-vdW-DF2 relaxation in VASP (7 atoms): 322 s on 8 vCPUs (AMD EPYC).", "rev-vdW-DF2 relaxation in VASP (28 atoms): 1,506 s on 32 vCPUs (AMD EPYC).", "rev-vdW-DF2 relaxation in VASP (7 atoms): 99 s on 16 vCPUs (AMD EPYC).", "rev-vdW-DF2 single point and bands in VASP (28 atoms): 499 s on 32 vCPUs (AMD EPYC).", "rev-vdW-DF2 single point and bands with spin–orbit coupling in VASP (28 atoms): 2,573 s on 32 vCPUs (AMD EPYC).", "optB86b-vdW relaxation in VASP (7 atoms): 283 s on 8 vCPUs (AMD EPYC).", "optB86b-vdW relaxation in VASP, 2 runs (28 atoms): 436 to 1,987 s each on 32 vCPUs (AMD EPYC).", "optB86b-vdW relaxation in VASP (7 atoms): 72 s on 16 vCPUs (AMD EPYC).", "optB86b-vdW single point and bands in VASP (28 atoms): 449 s on 32 vCPUs (AMD EPYC).", "LDA relaxation in VASP (7 atoms): 152 s on 8 vCPUs (AMD EPYC).", "LDA relaxation in VASP (28 atoms): 1,594 s on 32 vCPUs (AMD EPYC).", "LDA relaxation in VASP (7 atoms): 54 s on 16 vCPUs (AMD EPYC).", "LDA single point and bands in VASP (28 atoms): 439 s on 32 vCPUs (AMD EPYC).", "r²SCAN+rVV10 single points with spin in VASP (28 atoms): 2,063 s on 32 vCPUs (AMD EPYC).", "r²SCAN+rVV10 single points of the layers, together and alone, in VASP (28 atoms): 831 s on 32 vCPUs (AMD EPYC).", "HSE06-D3(BJ) single point in VASP (28 atoms): 1,924 s on 32 vCPUs (AMD EPYC)."]}